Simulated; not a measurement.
{"material": "amorphous Sn₄₄Al₃₅In₂₁ oxide", "nominal_atomic_percent": {"Al": 12.87, "In": 7.72, "O": 63.24, "Sn": 16.18}, "how_its_cells_were_made": "The learned potential PET-MAD-S 1.6 cooled 6 melts of about 99 atoms (starting temperature 3500 to 4100 K) at 76 to 91 K/ps, with its pressure corrected to DFT's, to 45% of their starting temperature, and then to 300 K in a few ps. VASP, in r²SCAN+rVV10 without spin, then relaxed each glass's atoms and volume at 0 K. Springs kept the hot anions from pairing. So fast a quench leaves more disorder than a real glass has, and the composition may really crystallise or unmix.", "cells": 6, "density": {"method": "The volume that VASP's r²SCAN+rVV10 gave after the learned potential's quench.", "known_error": "It was 4% from the measured density (root mean square) in 45 oxide glasses and dense films.", "g_per_cm3": 5.61}, "thermal_conductivity": {"method": "Calculated by the harmonic theory of Allen and Feldman, in r²SCAN+rVV10 without spin, by our plane-wave PAW DFT code. That relaxed each cell's atoms again at its volume, to 0.003 eV/Å, and found its force constants by perturbation theory, at 500 eV and Γ. They were interpolated to 4×4×4 wavevectors, with the long-ranged forces of the Born charges. A mode's diffusivity sums its couplings to the others by the heat flux, and we gave that sum's delta function a Gaussian's standard deviation of 1.2 to 1.3 meV, which is four spacings of the lower half of the modes. The modes have Bose–Einstein statistics, and the structure is frozen at every temperature. Anharmonicity, the long free paths of sound waves, any electrons' heat and a film's interfaces are left out.", "known_error": "It usually reads low, and it failed its check on films. For about 55 bulk oxide glasses at room temperature, it gave a median 0.8 of the measured value, and 0.65 to 1.1 for eight in ten. About a quarter of those were measured as diffusivities, which we multiplied by our own heat capacities. For 19 oxide and nitride films the median was 0.8 too, but that range was 0.5 to 1.6, and it predicted the changes between one laboratory's films no better than assuming none. In–Zn and In–Ga–Zn oxides read 0.45 to 0.75, and no oxide of Hf or Zr could be checked. Other temperatures are nearly unchecked, and the cold values can be much lower still, as Si₃N₄'s was at 100 K.", "numerical_tests": "In tests on three to fourteen oxide cells each, other k-points, a higher cutoff or HSE06 moved the value at 300 K by under 2%. Twice the atoms moved Al₂O₃'s by 2%, and SiO₂'s by −1 ± 8%. VASP's force constants, with our own sum, agreed within 3% in two cells.", "cautions": ["Some of these results are doubtful; see the notes after them."], "at_300_k_w_per_m_k": 0.79, "its_standard_error_over_the_cells": 0.02, "by_cell_at_300_k_w_per_m_k": {"1": 0.831, "2": 0.729, "3": 0.783, "4": 0.768, "5": 0.851, "6": 0.779}, "thermal_diffusivity_at_300_k_mm2_per_s": 0.325, "by_temperature_w_per_m_k": {"100 K": 0.394, "150 K": 0.543, "200 K": 0.653, "250 K": 0.732, "300 K": 0.79, "400 K": 0.863, "500 K": 0.904, "600 K": 0.929}, "notes_on_the_results": {"cautions": ["In cell 5, some interpolated modes away from Γ are imaginary, and are left out."]}}, "minimum_thermal_conductivity": {"method": "Cahill and Pohl's formula, for comparison, with the speeds of sound from Voigt's averages of VASP's r²SCAN+rVV10 elastic constants. For those a learned potential proposed how the ions follow a strain.", "known_error": "For about 75 oxides and nitrides, the value at 300 K was a median 1.0 times the measured one, and 0.7 to 1.6 for eight in ten. Such cells' Young's moduli average about a fifth under the measured ones, so the speeds are probably a tenth low.", "longitudinal_and_transverse_speeds_km_per_s": [5.61, 2.98], "at_300_k_w_per_m_k": 1.0, "at_high_temperature_w_per_m_k": 1.2}, "thermodynamics": {"method": "Our harmonic sums over the same r²SCAN+rVV10 modes of our DFT code, at constant volume.", "known_error": "They weren't checked against measurements. They leave out anharmonicity, expansion, the glass transition and the configurational entropy.", "heat_capacity_j_per_g_k": {"100 K": 0.166, "150 K": 0.257, "200 K": 0.331, "250 K": 0.389, "300 K": 0.433, "400 K": 0.49, "500 K": 0.524, "600 K": 0.544}, "vibrational_entropy_at_300_k_j_per_k_and_mole_of_atoms": 18.0, "zero_point_energy_mev_per_atom": 74.4}, "vibrations": {"method": "Our sums over the same harmonic r²SCAN+rVV10 modes and Allen–Feldman diffusivities of our DFT code, with the cells pooled. A participation ratio is 1 where all atoms share a mode's energy equally.", "known_error": "They weren't checked against measurements. In four cells of various glasses, VASP's wavenumbers agreed within about 5 cm⁻¹ (root mean square). So small a cell describes the lowest band poorly, and overstates a localised mode's participation ratio.", "columns": ["per cent of the modes", "their mean diffusivity in mm²/s", "per cent of the conductivity at 300 K", "their mean participation ratio at Γ", "per cent of the infrared intensity at Γ, by the Born charges of every cell"], "by_wavenumber_per_cm": {"0 to 100": [7.1, 0.641, 19.1, 0.2, 1.0], "100 to 200": [17.1, 0.404, 28.1, 0.31, 4.7], "200 to 300": [15.5, 0.306, 18.0, 0.39, 10.9], "300 to 400": [13.2, 0.249, 11.1, 0.37, 12.5], "400 to 500": [12.6, 0.251, 9.2, 0.32, 17.5], "500 to 600": [12.1, 0.244, 7.3, 0.3, 21.3], "600 to 700": [10.0, 0.216, 4.3, 0.24, 15.6], "700 to 800": [7.8, 0.17, 2.1, 0.15, 10.4], "800 to 900": [4.1, 0.112, 0.6, 0.07, 5.0], "900 to 1000": [0.4, 0.038, 0.0, 0.03, 0.8], "1100 to 1200": [0.1, 0.013, 0.0, 0.02, 0.2]}}, "dielectric_response": {"method": "Perturbation theory in r²SCAN+rVV10 by our DFT code, on a shifted 2×2×2 mesh, with the ions' part from the harmonic modes at Γ. One soft mode can dominate that part in a cell, so these are medians over every cell.", "known_error": "These weren't themselves checked against measurements. In 356 oxide cells both constants were a median 2% above those of a method in VASP, whose static constant erred by about 25% against measured oxides. That one was 1.6 to 1.8 times too high for five of nine films with much La or Zr, and only 0.4 to 0.6 of the four highest measured constants, those of Nb₂O₅, SrTa₂O₆, LaLuO₃ and a bismuth borate.", "electronic_dielectric_constant": 3.75, "static_dielectric_constant": 12.8, "mean_born_charges_e": {"Al": 2.89, "In": 3.28, "O": -2.01, "Sn": 3.97}}, "run_times": ["r²SCAN+rVV10 relaxation, perturbation theory with a field and Allen–Feldman sums in our DFT code, 6 runs (98 to 103 atoms): 558 to 700 s each on 16 vCPUs (AMD EPYC)."]}